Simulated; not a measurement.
{"formula": "BiN2F3", "space_group": "P2_1/m", "property": "spin–orbit splittings at the band edges", "method": {"name": "r²SCAN with spin–orbit coupling", "program": "dft", "known_error": "In our tests on 11 semiconductors with no atom heavier than tellurium, r²SCAN's split-off energies were typically 5% under the measured ones (in Carrier and Wei, arXiv:cond-mat/0403409), while its gaps are usually too narrow, and its spin splittings have had only one test against measurement (Sakano et al., arXiv:1205.3005)."}, "notes": ["The bands, and so the gap, were made self-consistent with spin–orbit coupling, with no atom moved.", "The crystal has an inversion, which with time reversal keeps every level twofold, so no band's spins are split.", "Coordinates of k are in the reciprocal axes of the conventional cell.", "The remaining notes are on the crystal's structure and ground state.", "Without spin–orbit coupling, the gap in r²SCAN+rVV10 of a compound of Pb, Bi or Po can be far wider than the real one, as it is in PbTe and Bi₂Te₃.", "With spin–orbit coupling a gap in r²SCAN+rVV10 is usually too narrow, so it needn't be nearer the real one than the gap without."], "caution": "The crystal's structure or ground state is in some doubt; see the notes after the results.", "structure": {"cell": {"a": 4.421, "b": 7.145, "c": 6.659, "beta": 86.03}, "sites": [["Bi", "2e", -0.0869, 0.25, 0.0629], ["N", "2e", 0.257, 0.25, 0.4631], ["N", "2e", 0.4801, 0.25, 0.5246], ["F", "2e", 0.399, 0.25, -0.0042], ["F", "4f", -0.0654, 0.0556, 0.8206]], "relaxed_in": "r²SCAN+rVV10", "starting_structure": "a calculated one from the Alexandria database"}, "values": {"r²SCAN_gap_without_the_coupling_eV": 5.35, "r²SCAN_gap_with_the_coupling_eV": 4.74, "valence_top_at": "near k = (0.5, 0.29, 0)", "conduction_bottom_at": "near k = (0.36, 0, 0.01)", "valence_spin_splitting_meV": 0, "valence_spin_splitting_coefficient_α_eV_Å": 0, "conduction_spin_splitting_meV": 0, "conduction_spin_splitting_coefficient_α_eV_Å": 0}, "ground_state": {"method": "r²SCAN+rVV10", "program": "dft", "energy_above_hull_meV_per_atom": 102, "magnetic_order": "none"}, "notes_on_the_results": {"notes": ["Without the coupling, neither edge is a threefold level that lies clear of the other bands, so no split-off energy is given.", "The remaining notes are on the crystal's structure and ground state.", "The crystal's relaxation moved far from the starting structure."]}, "run_times": {"this_property": ["r²SCAN single point, 2 runs (12 atoms): 8 s (48 k-points) and 14 s (200 k-points) on 4 vCPUs (AMD EPYC).", "r²SCAN single point with band energies (12 atoms, 48 k-points, bands at 120 k-points): 10 s on 16 vCPUs (AMD EPYC).", "r²SCAN single point with band energies, 2 runs (12 atoms, 48 k-points): 9 s (bands at 27 k-points) and 9 s (bands at 15 k-points) on 4 vCPUs (AMD EPYC).", "r²SCAN+SOC single point with band energies (12 atoms, 48 k-points, with a search for the band edges over many further k-points): 11 s on 16 vCPUs (AMD EPYC).", "Together these used 8.3 vCPU-minutes."]}}